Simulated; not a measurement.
{"formula": "BaSi2P2", "space_group": "P4_2mc", "property": "point defect", "of": {"defect": "Se on P's site"}, "method": {"name": "DD-RSH-CAM supercell at one k-point, with the atoms held where r²SCAN left them after a search in PBEsol, and corrected for its size", "program": "VASP 6.6.1, with our DFT code for the band gap and the permittivities, and pydefect 0.10.1 for the correction", "known_error": "Seventeen donors' levels were 0.19 eV from measured ones on average, but the six deeper than 0.1 eV were 0.4 off and the worst 1.7."}, "notes": ["Charges from +1 to −1 were calculated, in a supercell of 60 atoms whose images lie 10.6 Å apart. There, at one mean-value k-point, away from Γ, VASP relaxed eleven defect structures with PBEsol, and then, with r²SCAN, the best at each charge that the defect held. A relaxation stops, often at its first step in the second functional, once it is predicted to gain under 4 meV more in the first or 8 meV in the second, and that gain is counted. One that runs out of steps may have up to 50 meV left. The size correction (after Kumagai and Oba) uses a static permittivity of 14.7 to 16.7 by axis.", "Only the nearest neighbours are listed, so longer bonds may be left out.", "A shallow level's depth isn't the hybrid's own, since the model takes its mass and permittivity from the study in r²SCAN."], "caution": "Some of these results are doubtful; see the notes after them.", "values": {"host_band_gap_eV": 1.32, "stable_charges": null, "transition_levels": [{"charges": "+1/0", "above_valence_band_eV": 1.28, "below_conduction_band_eV": 0.04, "kind": "shallow donor"}, {"charges": "0/-1", "above_valence_band_eV": null, "below_conduction_band_eV": null}]}, "structure": {"cell": {"a": 7.509, "c": 8.347}, "sites": [["Ba", "2a", 0, 0, 0], ["Ba", "2c", 0, 0.5, 0.0302], ["Si", "4e", 0.1671, 0.5, 0.6136], ["Si", "4e", 0.3347, 0.5, 0.3704], ["P", "8f", 0.2382, 0.257, 0.7578]], "relaxed_in": "r²SCAN", "starting_structure": "a guess, made by putting other elements into another crystal's structure, and relaxing or resizing it with learned potentials"}, "ground_state": {"method": "r²SCAN", "program": "our DFT code", "energy_above_hull_meV_per_atom": 0, "magnetic_order": "none"}, "notes_on_the_results": {"notes": ["VASP then ran DD-RSH-CAM on three of the defect's structures and on the perfect cell, with the atoms held. Those are the states that were stable in r²SCAN or might become so, and the hybrid hasn't tested any other charge. The valence-band top is the perfect cell's highest level, moved by r²SCAN's step from its k-point to the true top, and the gap of 1.3 eV is DD-RSH-CAM's by our DFT code. DD-RSH-CAM's share of exact exchange falls from 100% at short range to 10% at long range, which is the inverse of the crystal's electronic permittivity, and is half way between at 0.4 Å.", "A carrier is widely spread in the hybrid. In so small a cell its exchange with itself and the size correction then make its level too deep, so that isn't settled.", "As the Fermi level rises through the gap, the defect's charge seems to go from +1 to 0, then −1. (+1/0) is shallow: no deeper state of its electron was found, and a hydrogen-like model with a calculated band mass of 0.69 free-electron masses binds it by roughly 0.037 eV. (0/−1) isn't settled, and came out 1.30 eV above the valence-band top and 0.02 eV below the conduction-band bottom.", "Counting from the valence-band top, the study from r²SCAN's energies, in HSE06's gap of 1.3 eV, has (+1/0) shallow, about 0.037 eV from the conduction-band bottom by a hydrogen-like model.", "At a charge of +1, it has 2 Si at 2.38 Å, where P had 2 Si at 2.25 Å. At a charge of −1, it has 1 Si at 2.30 Å, where P had 2 Si at 2.25 Å (of which 1 Si is now 3.38 Å away), and lies 0.3 Å off the site, and one Si atom has moved 0.9 Å away from the defect's site.", "In DD-RSH-CAM some of the charge is in a band at a charge of 0, so that state is left out.", "At a charge of −1 a carrier has a wide orbital, which in so small a cell gains up to 0.17 eV too much by exchange with itself, so it may be bound that much less.", "At a charge of −1 the extra electrons spread widely from each of the search's usual starting structures that settled in PBEsol, whose conduction band lies too low. So four distorted starting structures were relaxed again at a k-point where that band lies 0.23 eV higher. None gave a settled structure with those electrons localised in the gap. A DX centre isn't ruled out.", "These further numbers aren't settled. A state at a charge of 0 isn't counted, since some of the charge is in a band. If it is counted, then by DD-RSH-CAM's own states, at +1, 0 and −1, (+1/0) lies 0.16 eV below the conduction-band bottom. The energy of so spread an electron depends on the cell. At its one k-point, the perfect crystal's lowest empty level lies 0.16 eV above the conduction-band bottom, and the electron gains up to 0.17 eV by exchange with itself.", "The remaining notes are on the crystal's structure and ground state.", "At its size, the gap in r²SCAN is typically 20 to 40% too narrow, by our tests, and can be under half the real one."]}, "run_times": {"this_property": ["Our DFT code, r²SCAN DFPT permittivity and Born charges with their ground state (20 atoms, 48 k-points, further k-points of its own for the field's response): 55 s on 16 vCPUs (AMD EPYC).", "Our DFT code, RPA@r²SCAN dielectric matrix at one q-point with its ground state (20 atoms, 1 k-point, 1,963 empty bands, 150 eV screening cutoff): 57 s on 16 vCPUs (Intel Xeon).", "Our DFT code, DD-RSH-CAM single point (20 atoms, 32 k-points): 1.8 min on 16 vCPUs (Intel Xeon).", "Our DFT code, DD-RSH-CAM's screened stand-in single point with band energies (20 atoms, 32 k-points, bands at 2 k-points): 2.8 min on 16 vCPUs (Intel Xeon).", "Our DFT code, r²SCAN single point (20 atoms, 3×3×3 k-mesh): 17 s on 4 vCPUs (Intel Xeon).", "Our DFT code, HSE06 single point with band energies (20 atoms, 32 k-points, bands at 2 k-points): 4.5 min on 16 vCPUs (Intel Xeon).", "Our DFT code, r²SCAN single point with band energies (20 atoms, 54 k-points, bands at 4 k-points): 25 s on 4 vCPUs (Intel Xeon).", "Our DFT code, r²SCAN DFPT Γ-point phonons, permittivity and Born charges with their ground state (20 atoms, 48 k-points, further k-points of its own for the field's response): 1.7 min on 16 vCPUs (AMD EPYC).", "pydefect, finite-size charge corrections, 15 runs: 1 to 3 s each on 4 vCPUs, summing to 35 s.", "Its runs, timed or not, include those on the perfect crystal, and the semilocal search for the defect's structures."]}}